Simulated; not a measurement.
{"formula": "C4H8Cl2CuN2O4", "space_group": "C2/c", "property": "orbital make-up of the electronic states", "method": {"name": "r²SCAN+rVV10, with Löwdin's projections of the states", "program": "our DFT code", "known_error": "In our tests on 61 crystals, our DFT code and VASP agreed within 0.05 eV on a centre and 1 point on a share nine times in ten, but another choice of orbitals often changes a share by 10 to 60% of itself, and typically moves a centre by 0.1 eV, or by 0.3 for an early metal's d and 0.7 for a metal's p."}, "notes": ["Our DFT code projects the states on free atoms' orbitals, made orthogonal by Löwdin's method, and our own script averages over energy, so counts and shares are approximate.", "A shell's centre is the mean energy of the middle 80% of its filled states, over all its element's atoms, and its marks are the means around their 10% and 90% points. Its count includes its share of the bonds, so a formally empty shell has one too.", "What a shell has below the lowest energy that is counted, as in the 2s bands of N, O and F, is left out, so its count can be short.", "Energies are from the valence-band top, and states are counted down to −12 eV. A shell may have gaps between its marks, so its centre is a mean and needn't be a level. Weight in a distant band can pull a mark far out, and the centre too.", "The shares of the highest filled and the lowest empty state are means over any states that are degenerate with them. Those within 0.3 eV can differ, since a flatter band nearby can outweigh that state.", "The rest of the states lies in shells that aren't named, such as most elements' outer s, or in no orbital, as between the atoms. Most metals' empty p shells aren't projected on, so their neighbours' counts and shares take in part of that weight.", "The remaining notes are on the crystal's structure and ground state.", "Without a U, the gap in r²SCAN+rVV10 of a compound with moments on an open d shell can be several times too narrow.", "r²SCAN+rVV10 can choose the wrong magnetic order, or give one to a crystal that really has none."], "structure": {"cell": {"a": 16.92, "b": 5.515, "c": 10.303, "beta": 115.44}, "sites": [["N", "8f", 0.0873, 0.0371, 0.5411], ["H", "8f", 0.0527, 0.3419, 0.409], ["H", "8f", 0.1092, 0.275, 0.1656], ["H", "8f", 0.2053, 0.3689, 0.6022], ["H", "8f", 0.2304, 0.0328, 0.766], ["Cu", "4c", 0.25, 0.25, 0], ["C", "8f", 0.0277, 0.191, 0.448], ["C", "8f", 0.0597, 0.1539, 0.0928], ["O", "8f", 0.1708, 0.0718, 0.5813], ["O", "8f", 0.2282, 0.4656, 0.1316], ["Cl", "8f", 0.1193, 0.3549, 0.823]], "relaxed_in": "r²SCAN+rVV10", "starting_structure": "a measured one from the Crystallography Open Database"}, "values": {"filled_shells": {"N 2p": {"electrons_per_atom": 2.2, "centre_eV": -7.33, "lower_mark_eV": -9.8, "upper_mark_eV": -3.6}, "H 1s": {"electrons_per_atom": 0.5, "centre_eV": -7.21, "lower_mark_eV": -9.2, "upper_mark_eV": -5.2}, "Cu 3d": {"electrons_per_atom": 9.3, "centre_eV": -1.93, "lower_mark_eV": -4.0, "upper_mark_eV": -0.5}, "C 2p": {"electrons_per_atom": 2.5, "centre_eV": -5.72, "lower_mark_eV": -9.6, "upper_mark_eV": -2.1}, "O 2p": {"electrons_per_atom": 4.8, "centre_eV": -4.42, "lower_mark_eV": -8.6, "upper_mark_eV": -1.3}, "Cl 3p": {"electrons_per_atom": 5.6, "centre_eV": -1.55, "lower_mark_eV": -3.3, "upper_mark_eV": -0.6}}, "shares_within_0.3_eV_of_the_valence_band_top_percent": {"Cu 3d": 38, "Cl 3p": 26, "O 2p": 26, "C 2p": 4, "N 2p": 3, "the rest": 3}, "shares_within_0.3_eV_of_the_conduction_band_bottom_percent": {"Cu 3d": 59, "Cl 3p": 22, "O 2p": 11, "C 2p": 1, "N 2p": 1, "H 1s": 1, "the rest": 5}, "shares_of_the_highest_filled_state_percent": {"Cu 3d": 34, "O 2p": 31, "Cl 3p": 22, "C 2p": 5, "N 2p": 4, "the rest": 3}, "shares_of_the_lowest_empty_state_percent": {"Cu 3d": 60, "Cl 3p": 21, "O 2p": 11, "H 1s": 1, "C 2p": 1, "N 2p": 1, "the rest": 5}}, "ground_state": {"method": "r²SCAN+rVV10", "program": "our DFT code", "energy_above_hull_meV_per_atom": 338, "magnetic_order": "antiferromagnetic"}, "run_times": {"this_property": ["Our DFT code, r²SCAN+rVV10 single point with density of states (84 atoms, 45 k-points, 240-point k-mesh for the density of states, spin-polarised): 8.8 min on 16 vCPUs (Intel Xeon)."]}}